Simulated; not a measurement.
{"formula": "Sr3Ni2O5", "space_group": "Immm", "property": "lattice thermal conductivity", "of": {"temperature_K": 600}, "method": {"name": "the phonons' Boltzmann equation with three-phonon, four-phonon and isotope scattering, and wave-like tunnelling between branches, on forces from r²SCAN+U", "program": "The DFT code, phono3py 4.13 and FourPhonon 1.3, with our own scripts for the force constants", "known_error": "In our test of r²SCAN near 300 K on 7 crystals with such strongly damped phonons, it was typically a factor of 1.4 from the measured value, and mostly too low."}, "notes": ["The crystal is taken as perfectly ordered, and any mixing of its elements on one kind of site, as in a solid solution, would usually lower the conductivity, and greatly if their masses differ widely.", "The conductivity is a mean over directions, for the perfect lattice as it is at 0 K, whether or not that survives to this temperature.", "The force constants were fitted to the forces in 128 randomly displaced supercells, with Born charges found by perturbation theory with r²SCAN+U.", "The strongest bonds set the cubic forces' share, which says little of a loosely held atom.", "The carriers' medians are weighted by the heat that each mode carries, and that of the free path needn't be the product of the other two. These medians follow whichever modes still carry the heat, so more scattering can raise them.", "Branches are counted from the lowest at each wavevector.", "The phonons' mesh has 1,014 wavevectors, and a listed mode's share of the heat is that of all its equivalent wavevectors together. The modes nearest Γ also stand for the longer waves that the mesh misses, so their shares, and those of the lowest frequencies, depend on the mesh.", "Tunnelling between branches is in the conductivity, and is left out of the shares of the heat and of the medians.", "The grains' walls are taken to scatter every phonon. The values by axis within one grain have the bulk crystal's tunnelling.", "An element's sites are numbered in the order in which the structure lists them.", "Wavevectors q are in the reciprocal axes of the conventional cell.", "The remaining notes are on the crystal's structure and ground state.", "In a compound of low-spin Fe, Co or Ni without moments, the gap in r²SCAN+U can be too wide as well as too narrow."], "caution": "Some of these results are doubtful; see the notes after them.", "values": {"conductivity_W_per_m_K": 3.4, "conductivity_by_axis_W_per_m_K": {"a": 2.6, "b": 4.5, "c": 3.0}, "isotopically_pure_conductivity_W_per_m_K": 3.4, "conductivity_in_100_nm_grains_W_per_m_K": 2.7, "conductivity_by_axis_within_one_100_nm_grain_W_per_m_K": {"a": 2.3, "b": 3.6, "c": 2.0}, "frequency_below_which_heat_is_carried_in_100_nm_grains_cm-1": {"50%": 103, "90%": 316}, "percent_of_heat_by_the_lowest_three_branches_in_100_nm_grains": 52, "lattice_thermal_diffusivity_mm2_per_s": 1.2, "isochoric_heat_capacity_MJ_per_m3_K": 2.91, "heat_carriers": {"median_free_path_nm": 10, "median_speed_km_per_s": 3.4, "median_lifetime_ps": 2.7, "percent_of_heat_capacity_that_carries_half_the_heat": 0.95}, "frequency_below_which_heat_is_carried_cm-1": {"50%": 80, "90%": 257}, "percent_of_heat_by_frequency_cm-1": {"0 to 50": 32, "50 to 100": 28, "100 to 150": 18, "150 to 200": 7, "200 to 250": 5, "250 to 300": 2, "300 to 350": 1, "350 to 400": 1, "400 to 450": 1, "over 450": 5}, "percent_of_heat_by_branch": {"1": 15, "2": 30, "3": 18, "4": 5, "5": 4, "6": 4, "7 to 30": 25}, "modes_that_carry_the_most_heat": [{"branch": 2, "at": "q = (0, 0, 1/3)", "equivalent_wavevectors": 2, "frequency_cm-1": 22, "speed_km_per_s": 3.9, "lifetime_ps": 190, "percent_of_heat": 8.4}, {"branch": 2, "at": "q = (0, 1/13, 0)", "equivalent_wavevectors": 2, "frequency_cm-1": 27, "speed_km_per_s": 4.0, "lifetime_ps": 100, "percent_of_heat": 6.3}, {"branch": 3, "at": "q = (0, 1/13, 1/3)", "equivalent_wavevectors": 4, "frequency_cm-1": 59, "speed_km_per_s": 6.6, "lifetime_ps": 8.9, "percent_of_heat": 2.5}, {"branch": 3, "at": "q = (1/13, 0, 0)", "equivalent_wavevectors": 2, "frequency_cm-1": 41, "speed_km_per_s": 5.5, "lifetime_ps": 16, "percent_of_heat": 2.1}, {"branch": 3, "at": "q = (1/13, 1/13, 1/3)", "equivalent_wavevectors": 8, "frequency_cm-1": 69, "speed_km_per_s": 6.0, "lifetime_ps": 4.7, "percent_of_heat": 1.9}, {"branch": 1, "at": "q = (1/13, 1/13, 1/3)", "equivalent_wavevectors": 8, "frequency_cm-1": 41, "speed_km_per_s": 3.5, "lifetime_ps": 12, "percent_of_heat": 1.8}, {"branch": 3, "at": "q = (0, 0, 1/3)", "equivalent_wavevectors": 2, "frequency_cm-1": 38, "speed_km_per_s": 6.8, "lifetime_ps": 12, "percent_of_heat": 1.6}, {"branch": 3, "at": "q = (1/13, 0, 1/3)", "equivalent_wavevectors": 4, "frequency_cm-1": 52, "speed_km_per_s": 5.6, "lifetime_ps": 6.8, "percent_of_heat": 1.4}], "heat_capacity_weighted_anharmonic_linewidth_percent_of_frequency": 6.2, "that_linewidth_without_four_phonon_scattering_percent": 4.1, "cubic_forces_at_classical_thermal_displacements_percent_of_harmonic": 24, "four_phonon_percent_of_heat_carrying_phonons_scattering": 15, "tunnelling_percent_of_conductivity": 12}, "structure": {"cell": {"a": 3.545, "b": 3.801, "c": 20.118}, "sites": [["Sr", "2a", 0, 0, 0], ["Sr", "4i", 0, 0, 0.1849], ["Ni", "4i", 0, 0, 0.4043], ["O", "2c", 0.5, 0.5, 0], ["O", "4i", 0, 0, 0.3104], ["O", "4j", 0.5, 0, 0.0951]], "relaxed_in": "r²SCAN+U (U = 2.4 eV on Ni)", "starting_structure": "a calculated one from the Open Quantum Materials Database"}, "ground_state": {"method": "r²SCAN+U", "program": "dft", "energy_above_hull_meV_per_atom": 96, "magnetic_order": "none"}, "notes_on_the_results": {"notes": ["The conductivity would be 20% higher without four-phonon scattering, and 1% lower in the relaxation-time approximation.", "Our own correction for the longest sound waves, which phono3py's mesh samples poorly, gives 11% of the conductivity.", "Tunnelling isn't calculated again for the mean values without four-phonon scattering, with one isotope of each element and in grains, but is held at 0.41 W/(m K).", "By the fitted force constants, the lowest optical mode at Γ is 87 cm⁻¹, moving the atoms mostly along a, with 72% of its kinetic energy on Sr (43% on Sr1 and 29% on Sr2) and 27% on O (22% on O1); and the lowest mode of the waves that double the cell, at the zone-boundary point q = (0, 0, 1), is 45 cm⁻¹, moving the atoms mostly along a, with 54% of its kinetic energy on Sr (38% on Sr1 and 17% on Sr2), 27% on Ni and 19% on O.", "At 600 K its phonons are strongly damped. Heat then also shifts their frequencies, which is left out, and can change the value by a third or more.", "A separate calculation of its harmonic spectrum, by frozen waves, found no imaginary mode at its own wavevectors."]}, "run_times": {"this_property": ["Drawing of randomly displaced supercells: 1 s on 4 vCPUs (AMD EPYC).", "r²SCAN+U single point, 60 runs: from 10 s (30 atoms, 16 k-points) to 45 s (40 atoms, 12 k-points) on 4 vCPUs, summing to 25 min.", "r²SCAN+U single point, 71 runs: from 7 s (40 atoms, 16 k-points) to 37 s (50 atoms, 36 k-points) on 16 vCPUs, summing to 17 min.", "r²SCAN+U single point (40 atoms, 16 k-points): 3 s on one H100 GPU.", "r²SCAN+U DFPT permittivity and Born charges with their ground state (10 atoms, 160 k-points, 4,608-point k-mesh for the field's response in a reduced basis, 6,552-point k-mesh for the sum of the electric susceptibility): 18 min on 32 vCPUs (AMD EPYC).", "phono3py and FourPhonon, phonon Boltzmann transport with three-phonon scattering and randomly sampled four-phonon processes, after a fit of force constants to given forces (10 atoms, 1,014 three-phonon q-points): 5.1 min on 16 vCPUs (AMD EPYC).", "Together these used 17 vCPU-hours and 3 s of an H100."]}}